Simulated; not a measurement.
{"formula": "SrCa4Al5Sn", "space_group": "P-6m2", "property": "optical response and colour of a metal", "method": {"name": "r²SCAN", "program": "dft", "known_error": "In our tests on 21 metals, its reflectance near 633 nm missed the measured one by 4 percentage points in the median, but by 19 to 28 in copper, TiN and AuAl₂, and in an earlier test by 38 in VN."}, "notes": ["The spectrum is that of independent particles, without local fields or spin–orbit coupling. The free electrons' damping isn't calculated, but taken as 0.1 eV. The transitions between bands are smeared by 0.1 eV, and their lifetimes, which would smooth peaks and dips, are left out.", "A reflectance is a flat surface's at normal incidence, and the colour is that of its mirror reflection in daylight. They and ε are means over polarisations. The film is free-standing and has that mean ε, and the sunlight is AM1.5G. The sphere is far smaller than the wavelength, and a value for a range is a mean over photon energy. The dip is the lowest clear local minimum from 390 to 750 nm, and its place is only rough.", "The lowest plasmon is taken as the first energy at which ε₁ rises through zero with an ε₂ under 2, or under 5 if that zero is sharp. The strongest peak of energy loss can lie far higher. Over 8 eV ε₁ often grazes zero, so the plasmon can be many eV wide, and another zero could have counted. Its energy hasn't been tested against measurement."], "structure": {"cell": {"a": 5.617, "c": 10.535}, "sites": [["Sr", "1a", 0, 0, 0], ["Ca", "2h", "1/3", "2/3", 0.3275], ["Ca", "2i", "2/3", "1/3", 0.1949], ["Al", "2g", 0, 0, 0.3011], ["Al", "3k", 0.8287, 0.1713, 0.5], ["Sn", "1c", "1/3", "2/3", 0]], "relaxed_in": "r²SCAN", "starting_structure": "a calculated one from the Open Quantum Materials Database"}, "values": {"unscreened_plasma_energy_of_free_electrons_eV": 2.53, "least_unscreened_plasma_energy_over_polarisations_eV": 2.48, "polarisation_of_plasmon_and_onset": "none, as they are those of the mean ε", "lowest_plasmon_eV": 12.08, "interband_onset_eV": null, "reflectance_percent": {"450 nm": 56, "550 nm": 57, "633 nm": 54, "650 nm": 52}, "permittivity_at_633_nm": {"ε1": 3.7, "ε2": 23}, "dip_in_reflectance": {"wavelength_nm": 670, "reflectance_percent": 51}, "interband_ε2": {"0.5 eV": 33, "0.75 eV": 31, "1 eV": 29, "1.25 eV": 30, "1.5 eV": 23, "2 eV": 24, "3 eV": 12, "5 eV": 4.7}, "colour_CIELAB": {"L*": 80, "a*": -1, "b*": 1, "C*": 1}, "sunlight_absorbed_by_an_opaque_piece_percent": 44, "daylight_through_a_10_nm_film_percent": 21, "width_of_hyperbolic_range_eV": 0.0, "absorption_of_a_small_sphere_in_water_um2_per_um3": {"400 to 700 nm": 16, "700 to 1350 nm": 5.2}, "mean_interband_ε2_from_800_to_2500_nm": 29}, "ground_state": {"method": "r²SCAN", "program": "dft", "energy_above_hull_meV_per_atom": 59, "magnetic_order": "none"}, "notes_on_the_results": {"notes": ["The free electrons' plasma energy is 2.53 eV (2.5 across c and 2.6 along c). The mean ε₁ first rises through zero at 0.52 eV, but with an ε₂ of 36 that is too damped to count as a plasmon. The lowest zero that is sharp, or has little loss, is the plasmon at 12.08 eV.", "The mean ε₂ of the transitions between bands is already over 1 at 0.3 eV, the lowest energy that is looked at, so no onset is given. A clear window, in which it stays under 1 just above the plasmon, is looked for only where the plasmon lies under 5 eV.", "At 633 nm, by axis, ε is 6.2 + 22i across c and −1.2 + 27i along c. Depending on the polarisation, it reflects 51% across c and 59% along c, a contrast of 8 points.", "The absorption of a small sphere of it in water has no strong, clear peak between 0.5 and 5 eV, but rises to 107 μm² per μm³ by 5 eV. The sphere's plasmon needs ε₁ near −3.5 and a small ε₂.", "From 1.94 eV to 2.15 eV, ε₁ is negative for one polarisation and positive for another, and that is the widest of several such stretches. But to count as hyperbolic it has to be larger in size than ε₂ in both, and no such range is 0.05 eV wide. Within that stretch it comes nearest at 2.02 eV, where ε is 5.0 + 24i across c and −5.0 + 25i along c."]}, "run_times": {"this_property": ["r²SCAN single point with independent-particle optics (11 atoms, 256 k-points, 145 bands, k·p interpolation between the k-points): 86 s on 4 vCPUs (AMD EPYC)."]}}